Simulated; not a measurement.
{"formula": "La5Ge2Si", "space_group": "I4/mcm", "property": "orbital make-up of the electronic states", "method": {"name": "r²SCAN, with Löwdin's projections of the states", "program": "our DFT code", "known_error": "In our tests on 61 crystals, our DFT code and VASP agreed within 0.05 eV on a centre and 1 point on a share nine times in ten, but another choice of orbitals often changes a share by 10 to 60% of itself, and typically moves a centre by 0.1 eV, or by 0.3 for an early metal's d and 0.7 for a metal's p."}, "notes": ["Our DFT code projects the states on free atoms' orbitals, made orthogonal by Löwdin's method, and our own script averages over energy, so counts and shares are approximate.", "The remaining notes are on the crystal's structure and ground state.", "r²SCAN can give a metal moments that are too large, or that the real one lacks, and can choose the wrong order."], "structure": {"cell": {"a": 8.117, "c": 13.987}, "sites": [["La", "4c", 0, 0, 0], ["La", "16l", 0.1756, 0.6756, 0.1486], ["Ge", "8h", 0.3795, 0.8795, 0], ["Si", "4a", 0, 0, 0.25]], "relaxed_in": "r²SCAN", "starting_structure": "a calculated one from the Alexandria database"}, "values": {"filled_shells": null, "shares_at_the_fermi_level_percent": null}, "ground_state": {"method": "r²SCAN", "program": "our DFT code", "energy_above_hull_meV_per_atom": 43, "magnetic_order": "ferromagnetic"}, "notes_on_the_results": {"notes": ["A run for this analysis departs from the ground state's: a moment differs by 0.28 μB. So one of the two isn't converged, or they are in different states. For that reason its figures, which follow, don't count as the crystal's values. Filled states per atom, of the shells that this analysis covers, with their centre, and in brackets their mean energies around the 10% and the 90% mark: La 5d, 2.2 electrons at −1.59 eV (−5.43 to −0.22); La 4f, 0.1 electrons at −1.28 eV (−3.85 to −0.19); Ge 4s, 1.3 electrons at −8.11 eV (−9.04 to −6.49); Ge 4p, 2.8 electrons at −2.07 eV (−3.51 to −1.00); Si 3p, 3.0 electrons at −1.80 eV (−2.70 to −1.09). Energies are from the Fermi level, and states are counted down to −12 eV, or −17 for La 5d, Ge 4s, Ge 4p and Si 3p. A shell may have gaps between its marks, and a little weight in a distant band can pull either one far out. The d shell of La is wide enough to take in part of its neighbours' states, so its count can be too high. The f shell of La is empty in the free atom, so what is counted in it is mixed in from other states, and depends much on the projection.", "A run for this analysis departs from the ground state's: a moment differs by 0.28 μB. So one of the two isn't converged, or they are in different states. For that reason its figures, which follow, don't count as the crystal's values. States at the Fermi level, per eV and per atom of each element: La 5d 0.895, La 4f 0.075, Ge 4s 0.017, Ge 4p 0.114 and Si 3p 0.153. So the states there are 80% La 5d, 7% La 4f, 1% Ge 4s, 4% Ge 4p, 3% Si 3p and 6% in other orbitals. The d shell of La is wide enough to take in part of its neighbours' states, so its share can be too high. The f shell of La is empty in the free atom, so its share depends much on the projection. All the states, of both spins, per eV and atom: 0.702 at the Fermi level. Below it they average 0.794 over 0.3 eV and 0.769 over 1.5 eV, and above it 1.098 and 1.163. Within 1.5 eV of the Fermi level, and averaged over about 0.1 eV, that density is highest (1.80) at the upper end of that range. It is lowest (0.32) at −1.00 eV."]}, "run_times": {"this_property": ["Our DFT code, r²SCAN single point with density of states, 4 runs (16 atoms, 10×10×10 k-mesh for the density of states, spin-polarised): from 2.4 min (5×5×5 k-mesh) to 5.5 min (8×8×8 k-mesh) on 16 vCPUs (AMD EPYC), summing to 14 min."]}}